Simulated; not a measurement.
{"material": "amorphous SiO₂/largely crystalline HfO₂ with an oxide layer of 50% Ge and 50% Mo", "family": "dipole layers between amorphous silica and largely crystalline hafnia", "design": {"dopant": "Mo", "codopant": "Ge", "share": 50}, "added_cations_1e14_per_cm2": {"Ge": 3.63, "Mo": 3.63}, "method": "Learned potentials made this structure. NEP89 quenched the two films, and PET-MAD relaxed them, and then, with every mass set to 25 u, melted the middle of the stack at 5000 K, held it at 3200 K for 4.5 ps, cooled it to 1400 K in 9 ps and then to 100 K, and relaxed it. r²SCAN at 500 eV (PAW, Γ point, dipole correction) then relaxed it for up to 12 steps, towards 0.12 eV/Å. Atoms tagged 0 stayed where the potentials put them, and those tagged 2 moved as one body. The undoped stacks' and crystalline oxides' values were calculated beforehand in the DFT code, with the same PAW files. A threshold shift is the vacuum step of a blank, which is the same stack with a layer of HfO₂, less this stack's.", "check_against_measurements": "This method missed its check: for six elements, differences between mean shifts were 0.32 V off, where 0.25 was allowed and predicting no change gives 0.44. That supports a large change's direction, and not its size. The other quantities are unchecked. No measured shift was compared for Ge. No measured shift was compared for Mo.", "limits": "There is no silicon channel, gate metal or fixed charge, and the layer was put at the interface by hand. The potentials have no explicit long-range electrostatics. PET-MAD's energies favour large dipoles more than r²SCAN's do, so it probably exaggerates differences between layers. The slab's free faces can set its gap. The melt's height is fixed by an assumed volume for each oxide, which the added thickness mostly repeats.", "note": "This is one small glass. Its step scatters from glass to glass by 0.6 to 1.2 V, depending on the layer, so only the mean of many is a prediction. A state's shares are as the DFT code divides it among the atoms, and another division would give other shares.", "zero_of_the_shifts": "The blank only adds HfO₂ to HfO₂, which should shift nothing, yet its vacuum step lies 0.26 ± 0.05 V from that of the stack with no layer, for an unknown cause. So the zero of these shifts is unsure by about that much, and those from the blank were mostly more negative than the measured ones.", "threshold_shift_of_all_cells_V": {"mean": -0.362, "standard_error": 0.067, "cells": 127, "mean_from_the_stack_with_no_layer": -0.097}, "r2SCAN": {"vacuum_step_hafnia_less_silica_eV": -0.416, "slab_gap_eV": 1.857, "highest_filled_state_shares": {"O": 0.95, "Si": 0.0, "Hf": 0.05, "Mo": 0.0, "Ge": 0.0}, "lowest_empty_state_shares": {"O": 0.37, "Si": 0.02, "Hf": 0.0, "Mo": 0.6, "Ge": 0.01}, "threshold_shift_V": -1.409, "largest_force_left_eV_per_angstrom": 0.106, "dopants": {"Ge": {"effective_coordination_number": 4.14, "oxygen_bond_angstrom": 1.775, "share_of_its_oxygens_on_Si": 0.07, "share_of_its_oxygens_on_Hf": 0.6}, "Mo": {"effective_coordination_number": 3.89, "oxygen_bond_angstrom": 1.772, "share_of_its_oxygens_on_Si": 0.19, "share_of_its_oxygens_on_Hf": 0.19}}, "Si_O_Si_bridges": 45, "oxygens_on_one_Si": 5, "O_O_bonds": 0}, "structure_from_the_learned_potentials": {"cell_angstrom": [10.5, 10.5, 30.0], "elements": "O Si O O O O O O Si Si O O O Si O O O Si O O Si O O O Si Si O Si Si Si Si O O O O O O Si Si O Si O Si O O O O O Si Si O O O Si O O O Si O O Si O Si O O Si Si O O O O O Hf O O O Hf O O O O O O O O O Hf O Hf O O O O O O O Hf O O O O O Hf O Hf O O O Hf O Hf Hf Hf O O O Hf O Hf Hf O O O Hf Hf O Hf O Hf O O Hf O O O Hf O Hf Hf Hf O Hf O O O O O Mo O Ge O O O O O O O Ge O O Ge Mo O O Ge Mo O O Mo O O O", "tags": "1100001100011111010100011011000110001000100101011100010010010101011010002121112222112222121221221112211112122222121211112112212221221111121221111111111111111111111111111111", "positions_angstrom": [[0.081, 4.274, 11.96], [0.738, 1.241, 9.275], [7.84, 9.416, 5.685], [8.157, 5.403, 7.475], [1.144, 0.239, 5.932], [3.814, 4.537, 5.673], [6.864, 7.434, 9.401], [6.333, 1.096, 10.126], [5.002, 1.686, 6.208], [2.759, 5.348, 6.635], [5.724, 2.92, 5.462], [4.002, 0.959, 11.309], [4.892, 9.33, 10.005], [5.32, 0.097, 10.935], [7.755, 4.774, 11.811], [6.622, 8.815, 14.522], [7.448, 3.324, 8.983], [9.286, 5.114, 11.372], [1.737, 1.59, 8.054], [2.383, 10.103, 12.74], [8.158, 5.497, 5.847], [0.932, 2.723, 5.734], [3.029, 6.828, 6.054], [9.363, 5.008, 9.772], [9.606, 8.188, 11.749], [9.995, 9.21, 8.738], [9.834, 8.646, 10.228], [1.293, 3.385, 11.326], [6.322, 9.556, 6.251], [4.019, 7.942, 6.67], [8.679, 4.283, 8.525], [4.782, 5.761, 10.116], [9.488, 6.609, 11.87], [1.177, 5.092, 6.534], [6.14, 9.698, 7.869], [0.122, 8.522, 5.689], [1.781, 2.136, 12.262], [4.744, 5.787, 8.532], [5.435, 4.437, 5.916], [9.903, 0.354, 8.787], [6.535, 5.542, 12.601], [5.652, 0.36, 5.591], [0.051, 3.935, 6.312], [5.171, 4.674, 12.305], [9.838, 3.474, 7.707], [4.949, 3.25, 9.983], [8.956, 8.503, 7.725], [1.567, 0.33, 10.353], [2.432, 0.771, 11.656], [6.081, 2.411, 9.169], [4.578, 7.365, 8.106], [5.369, 8.294, 5.838], [9.338, 4.465, 5.358], [6.803, 8.663, 12.901], [8.583, 6.984, 5.447], [2.973, 9.179, 6.579], [0.566, 2.675, 10.037], [1.333, 9.26, 6.536], [5.412, 1.902, 7.753], [2.709, 4.215, 11.094], [9.041, 8.372, 6.103], [5.973, 9.905, 12.248], [1.845, 1.586, 6.435], [8.35, 8.906, 12.455], [5.596, 4.886, 7.479], [4.332, 4.414, 10.932], [5.884, 8.537, 9.005], [3.397, 1.702, 6.025], [3.434, 8.881, 14.716], [3.217, 5.222, 8.218], [0.969, 8.95, 8.093], [6.674, 5.241, 5.218], [6.467, 7.747, 24.356], [3.046, 2.498, 17.353], [10.423, 6.009, 24.729], [1.524, 6.956, 14.732], [5.228, 2.29, 17.516], [6.686, 2.444, 20.706], [2.365, 9.505, 24.777], [5.17, 9.496, 24.726], [2.684, 4.249, 22.953], [10.464, 4.26, 22.766], [4.105, 9.584, 21.069], [4.75, 3.671, 18.932], [2.366, 5.999, 24.77], [7.94, 0.75, 22.965], [6.466, 0.748, 24.353], [7.612, 9.501, 24.782], [2.837, 2.475, 19.522], [10.47, 0.752, 22.769], [5.262, 0.404, 15.992], [10.416, 2.512, 24.72], [2.689, 0.75, 22.961], [4.117, 7.826, 19.165], [5.22, 7.742, 22.768], [7.942, 7.754, 22.972], [0.182, 0.743, 20.645], [9.867, 9.572, 17.376], [1.787, 3.92, 15.274], [5.213, 4.246, 22.76], [2.36, 2.504, 24.771], [7.375, 4.598, 19.393], [5.485, 0.809, 20.723], [9.31, 9.414, 21.055], [8.342, 2.675, 19.356], [10.472, 7.766, 22.777], [0.434, 8.47, 12.636], [7.936, 4.256, 22.959], [3.804, 5.999, 23.243], [7.607, 2.501, 24.771], [9.054, 6.004, 23.256], [1.216, 4.253, 24.349], [2.79, 9.53, 19.306], [5.219, 0.743, 22.765], [4.105, 2.508, 21.152], [5.169, 5.992, 24.721], [5.462, 7.826, 20.624], [6.632, 9.718, 20.368], [0.224, 7.805, 20.651], [0.372, 4.228, 20.648], [5.165, 2.5, 24.718], [1.678, 0.811, 19.169], [1.592, 7.856, 19.064], [1.222, 7.754, 24.359], [1.216, 0.753, 24.354], [4.128, 5.906, 20.931], [3.805, 9.5, 23.248], [7.612, 5.998, 24.78], [9.049, 2.505, 23.246], [9.882, 3.856, 19.004], [10.422, 9.512, 24.74], [3.8, 2.5, 23.242], [7.142, 9.406, 17.401], [9.356, 2.522, 21.168], [2.901, 9.745, 17.279], [5.662, 4.273, 20.667], [1.349, 9.526, 20.869], [6.462, 4.249, 24.348], [8.215, 9.278, 19.1], [9.058, 9.505, 23.26], [2.69, 7.752, 22.964], [2.758, 6.216, 19.386], [6.941, 7.537, 19.265], [1.348, 6.099, 20.875], [7.044, 1.93, 17.982], [2.964, 7.424, 12.418], [4.387, 0.908, 19.031], [2.489, 5.638, 15.529], [6.951, 5.405, 14.15], [7.981, 6.211, 19.904], [2.051, 4.299, 19.309], [8.566, 3.799, 15.982], [4.007, 5.695, 14.827], [9.312, 5.911, 21.101], [9.157, 0.738, 19.25], [9.305, 7.495, 19.198], [7.151, 5.959, 16.939], [3.56, 10.246, 15.805], [2.785, 1.135, 15.017], [6.612, 6.091, 21.171], [1.986, 2.331, 16.013], [9.994, 0.126, 16.03], [2.714, 5.95, 17.234], [6.359, 7.165, 12.423], [6.796, 9.946, 15.838], [2.1, 8.413, 13.438], [5.654, 3.572, 16.064], [0.478, 9.803, 14.91], [7.115, 4.675, 15.834], [8.286, 0.377, 15.367], [1.37, 2.473, 20.975], [0.364, 1.716, 16.394]]}, "structure_after_r2SCAN": {"cell_angstrom": [10.5, 10.5, 30.0], "elements": "O Si O O O O O O Si Si O O O Si O O O Si O O Si O O O Si Si O Si Si Si Si O O O O O O Si Si O Si O Si O O O O O Si Si O O O Si O O O Si O O Si O Si O O Si Si O O O O O Hf O O O Hf O O O O O O O O O Hf O Hf O O O O O O O Hf O O O O O Hf O Hf O O O Hf O Hf Hf Hf O O O Hf O Hf Hf O O O Hf Hf O Hf O Hf O O Hf O O O Hf O Hf Hf Hf O Hf O O O O O Mo O Ge O O O O O O O Ge O O Ge Mo O O Ge Mo O O Mo O O O", "tags": "1100001100011111010100011011000110001000100101011100010010010101011010002121112222112222121221221112211112122222121211112112212221221111121221111111111111111111111111111111", "positions_angstrom": [[0.113, 4.219, 11.979], [0.765, 1.21, 9.293], [7.84, 9.416, 5.685], [8.157, 5.403, 7.475], [1.144, 0.239, 5.932], [3.814, 4.537, 5.673], [6.856, 7.383, 9.325], [6.345, 1.075, 10.132], [5.002, 1.686, 6.208], [2.759, 5.348, 6.635], [5.724, 2.92, 5.462], [4.037, 0.887, 11.361], [4.921, 9.301, 10.011], [5.362, 0.052, 10.96], [7.802, 4.696, 11.875], [6.674, 8.723, 14.538], [7.448, 3.324, 8.983], [9.313, 5.05, 11.395], [1.737, 1.59, 8.054], [2.399, 10.007, 12.761], [8.158, 5.497, 5.847], [0.932, 2.723, 5.734], [3.029, 6.828, 6.054], [9.368, 4.957, 9.791], [9.67, 8.138, 11.755], [9.995, 9.21, 8.738], [9.865, 8.645, 10.236], [1.328, 3.324, 11.356], [6.322, 9.556, 6.251], [4.019, 7.942, 6.67], [8.679, 4.283, 8.525], [4.773, 5.737, 10.114], [9.502, 6.563, 11.826], [1.177, 5.092, 6.534], [6.14, 9.698, 7.869], [0.122, 8.522, 5.689], [1.812, 2.064, 12.279], [4.744, 5.787, 8.532], [5.435, 4.437, 5.916], [9.903, 0.354, 8.787], [6.577, 5.468, 12.659], [5.652, 0.36, 5.591], [0.051, 3.935, 6.312], [5.202, 4.64, 12.305], [9.838, 3.474, 7.707], [4.957, 3.226, 9.986], [8.956, 8.503, 7.725], [1.611, 0.292, 10.352], [2.461, 0.687, 11.692], [6.089, 2.392, 9.175], [4.578, 7.365, 8.106], [5.369, 8.294, 5.838], [9.338, 4.465, 5.358], [6.878, 8.597, 12.923], [8.583, 6.984, 5.447], [2.973, 9.179, 6.579], [0.593, 2.633, 10.063], [1.333, 9.26, 6.536], [5.412, 1.902, 7.753], [2.736, 4.164, 11.122], [9.041, 8.372, 6.103], [6.057, 9.833, 12.236], [1.845, 1.586, 6.435], [8.426, 8.855, 12.486], [5.596, 4.886, 7.479], [4.354, 4.388, 10.944], [5.887, 8.516, 8.989], [3.397, 1.702, 6.025], [3.497, 8.762, 14.74], [3.217, 5.222, 8.218], [0.969, 8.95, 8.093], [6.674, 5.241, 5.218], [6.503, 7.495, 24.475], [3.082, 2.277, 17.463], [10.459, 5.756, 24.848], [1.632, 6.779, 14.727], [5.277, 2.076, 17.648], [6.726, 2.189, 20.808], [2.401, 9.253, 24.895], [5.206, 9.244, 24.844], [2.72, 3.997, 23.071], [10.5, 4.008, 22.885], [4.141, 9.34, 21.172], [4.788, 3.452, 19.052], [2.402, 5.747, 24.889], [7.975, 0.498, 23.084], [6.501, 0.496, 24.471], [7.647, 9.249, 24.901], [2.867, 2.23, 19.638], [10.506, 0.499, 22.888], [5.336, 0.204, 16.111], [10.451, 2.26, 24.839], [2.725, 0.498, 23.08], [4.15, 7.575, 19.275], [5.256, 7.489, 22.886], [7.978, 7.502, 23.09], [0.224, 0.496, 20.762], [9.966, 9.355, 17.479], [1.863, 3.732, 15.342], [5.249, 3.994, 22.879], [2.395, 2.252, 24.89], [7.414, 4.353, 19.512], [5.512, 0.567, 20.847], [9.348, 9.164, 21.157], [8.38, 2.425, 19.465], [10.508, 7.514, 22.895], [0.507, 8.336, 12.644], [7.972, 4.004, 23.078], [3.84, 5.746, 23.362], [7.642, 2.249, 24.89], [9.09, 5.752, 23.374], [1.252, 4.001, 24.468], [2.826, 9.279, 19.416], [5.255, 0.491, 22.884], [4.146, 2.26, 21.265], [5.204, 5.74, 24.84], [5.487, 7.576, 20.739], [6.662, 9.481, 20.457], [0.263, 7.56, 20.768], [0.406, 3.976, 20.766], [5.2, 2.247, 24.837], [1.716, 0.557, 19.282], [1.625, 7.615, 19.17], [1.258, 7.502, 24.478], [1.252, 0.501, 24.473], [4.168, 5.658, 21.033], [3.841, 9.248, 23.367], [7.647, 5.745, 24.899], [9.085, 2.253, 23.365], [9.924, 3.604, 19.116], [10.457, 9.26, 24.859], [3.836, 2.248, 23.36], [7.214, 9.134, 17.47], [9.397, 2.277, 21.276], [2.968, 9.52, 17.365], [5.705, 4.028, 20.795], [1.392, 9.279, 20.985], [6.498, 3.996, 24.467], [8.248, 9.035, 19.219], [9.094, 9.252, 23.379], [2.726, 7.5, 23.083], [2.784, 5.968, 19.5], [6.967, 7.294, 19.393], [1.39, 5.857, 20.991], [7.099, 1.71, 18.058], [3.05, 7.343, 12.438], [4.438, 0.694, 19.137], [2.545, 5.465, 15.602], [6.928, 5.284, 14.211], [8.012, 5.968, 20.025], [2.084, 4.056, 19.422], [8.511, 3.705, 16.074], [4.102, 5.518, 14.985], [9.349, 5.661, 21.214], [9.194, 0.487, 19.362], [9.334, 7.25, 19.31], [7.001, 5.772, 17.043], [3.628, 10.066, 15.907], [2.882, 0.966, 15.107], [6.651, 5.847, 21.302], [2.056, 2.148, 16.097], [10.101, -0.115, 16.123], [2.693, 5.764, 17.315], [6.454, 7.091, 12.446], [6.876, 9.759, 15.936], [2.167, 8.295, 13.478], [5.645, 3.335, 16.139], [0.587, 9.557, 14.998], [7.032, 4.523, 15.901], [8.389, 0.152, 15.479], [1.414, 2.224, 21.092], [0.443, 1.5, 16.456]]}, "run_times": ["melt and quench of 2 cells with the learned potential PET-MAD, 64 runs (172 atoms): 2,213 to 8,244 s each on 4 vCPUs (AMD EPYC, Intel Xeon).", "r²SCAN relaxation, 128 runs (172 atoms): 115 to 1,035 s each on 16 vCPUs (AMD EPYC, Intel Xeon).", "HSE06 single point, 4 runs (172 atoms): 483 to 725 s each on 16 vCPUs (AMD EPYC, Intel Xeon)."]}